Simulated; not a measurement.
{"formula": "Sr2AgZn4Ga3", "space_group": "P-4m2", "property": "orbital make-up of the electronic states", "method": {"name": "r²SCAN, with Löwdin's projections of the states", "program": "our DFT code", "known_error": "In our tests on 61 crystals, our DFT code and VASP agreed within 0.05 eV on a centre and 1 point on a share nine times in ten, but another choice of orbitals often changes a share by 10 to 60% of itself, and typically moves a centre by 0.1 eV, or by 0.3 for an early metal's d and 0.7 for a metal's p."}, "notes": ["Our DFT code projects the states on free atoms' orbitals, made orthogonal by Löwdin's method, and our own script averages over energy, so counts and shares are approximate.", "A shell's centre is the mean energy of the middle 80% of its filled states, over all its element's atoms, and its marks are the means around their 10% and 90% points. Its count includes its share of the bonds, so a formally empty shell has one too.", "In our tests against measurement (in arXiv:1505.05245 and arXiv:2007.11150), r²SCAN put the d states of Zn and Cd 1.6 to 3.2 eV too high.", "Energies are from the Fermi level, and states are counted down to −12 eV, or −17 for Zn 3d, Ga 4s and Ga 4p. A shell may have gaps between its marks, so its centre is a mean and needn't be a level. Weight in a distant band can pull a mark far out, and the centre too.", "Densities of states are of both spins, and are converged to about 5%, except beside narrow peaks and in dips. Those at the Fermi level are averaged over about 0.1 eV, so beside a steep edge they take in its tail.", "The rest of the states lies in shells that aren't named, such as most elements' outer s, or in no orbital, as between the atoms. Most metals' empty p shells aren't projected on, so their neighbours' counts and shares take in part of that weight.", "The empty d shell of Sr is projected on for the shares, and not for the counts.", "The d shell of Sr is wide enough to take in part of the neighbours' states, so its weight at the Fermi level can be too high."], "structure": {"cell": {"a": 4.414, "c": 10.536}, "sites": [["Sr", "2g", 0, 0.5, 0.2525], ["Ag", "1a", 0, 0, 0], ["Zn", "1c", 0.5, 0.5, 0.5], ["Zn", "1d", 0, 0, 0.5], ["Zn", "2g", 0, 0.5, 0.8699], ["Ga", "1b", 0.5, 0.5, 0], ["Ga", "2g", 0, 0.5, 0.6298]], "relaxed_in": "r²SCAN", "starting_structure": "a calculated one from the Alexandria database"}, "values": {"filled_shells": {"Ag 4d": {"electrons_per_atom": 9.8, "centre_eV": -5.17, "lower_mark_eV": -6.3, "upper_mark_eV": -4.3}, "Zn 3d": {"electrons_per_atom": 10.0, "centre_eV": -7.47, "lower_mark_eV": -7.8, "upper_mark_eV": -7.1}, "Ga 4s": {"electrons_per_atom": 1.6, "centre_eV": -6.24, "lower_mark_eV": -8.6, "upper_mark_eV": -2.2}, "Ga 4p": {"electrons_per_atom": 3.3, "centre_eV": -2.24, "lower_mark_eV": -5.9, "upper_mark_eV": -0.4}}, "states_at_the_fermi_level_per_eV_per_atom": 0.44, "mean_states_per_eV_per_atom_in_ranges_from_the_fermi_level": {"−1.5 to 0 eV": 0.42, "−0.3 to 0 eV": 0.39, "0 to 0.3 eV": 0.43, "0 to 1.5 eV": 0.32}, "shares_at_the_fermi_level_percent": {"Ga 4p": 42, "Sr 4d": 31, "Ga 4s": 2, "Ag 4d": 1, "Zn 3d": 1, "the rest": 23}, "states_at_the_fermi_level_per_eV_per_atom_of_its_element": {"Sr 4d": 0.67, "Ag 4d": 0.059, "Zn 3d": 0.013, "Ga 4s": 0.036, "Ga 4p": 0.6}}, "ground_state": {"method": "r²SCAN", "program": "our DFT code", "energy_above_hull_meV_per_atom": 32, "magnetic_order": "none"}, "notes_on_the_results": {"notes": ["Within 1.5 eV of the Fermi level the density of states, per eV and atom and averaged over about 0.1 eV, is highest (0.50) at −0.90 eV. It stays above half of that from −2.43 to +1.48 eV, which reaches beyond those 1.5 eV. Within 1.5 eV of the Fermi level it is lowest (0.24) at the upper end of that range."]}, "run_times": {"this_property": ["Our DFT code, r²SCAN single point with density of states, 2 runs (10 atoms, 256 k-points, 1,575-point k-mesh for the density of states): 30 to 32 s each on 16 vCPUs (AMD EPYC).", "Of these, the runs added for the analysis of the shells (methods run: r²SCAN) used 8.0 vCPU-minutes.", "Of these, the runs added for the analysis of the Fermi level (methods run: r²SCAN) used 8.5 vCPU-minutes.", "A calculation may also rest on runs that weren't added for it."]}}